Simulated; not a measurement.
{"formula": "Hf2GaC", "space_group": "R3m", "property": "orbital make-up of the electronic states", "method": {"name": "r²SCAN, with Löwdin's projections of the states", "program": "our DFT code", "known_error": "In our tests on 61 crystals, our DFT code and VASP agreed within 0.05 eV on a centre and 1 point on a share nine times in ten, but another choice of orbitals often changes a share by 10 to 60% of itself, and typically moves a centre by 0.1 eV, or by 0.3 for an early metal's d and 0.7 for a metal's p."}, "notes": ["Our DFT code projects the states on free atoms' orbitals, made orthogonal by Löwdin's method, and our own script averages over energy, so counts and shares are approximate.", "A shell's centre is the mean energy of the middle 80% of its filled states, over all its element's atoms, and its marks are the means around their 10% and 90% points. Its count includes its share of the bonds, so a formally empty shell has one too.", "Energies are from the Fermi level, and states are counted down to −17 eV. A shell may have gaps between its marks, so its centre is a mean and needn't be a level. Weight in a distant band can pull a mark far out, and the centre too.", "Densities of states are of both spins, and are converged to about 5%, except beside narrow peaks and in dips. Those at the Fermi level are averaged over about 0.1 eV, so beside a steep edge they take in its tail.", "The rest of the states lies in shells that aren't named, such as most elements' outer s, or in no orbital, as between the atoms. Most metals' empty p shells aren't projected on, so their neighbours' counts and shares take in part of that weight.", "These states are calculated without spin–orbit coupling, which would split Hf 5d."], "caution": "The crystal's structure or ground state is in some doubt; see the notes after the results.", "structure": {"cell": {"a": 3.265, "c": 21.13}, "sites": [["Hf", "3a", 0, 0, 0], ["Hf", "3a", 0, 0, 0.2152], ["Ga", "3a", 0, 0, 0.4411], ["C", "3a", 0, 0, 0.6093]], "relaxed_in": "r²SCAN", "starting_structure": "a calculated one from the Alexandria database"}, "values": {"filled_shells": {"Hf 5d": {"electrons_per_atom": 2.9, "centre_eV": -2.77, "lower_mark_eV": null, "upper_mark_eV": -0.5}, "Ga 4s": {"electrons_per_atom": 1.2, "centre_eV": -5.85, "lower_mark_eV": -8.1, "upper_mark_eV": -2.7}, "Ga 4p": {"electrons_per_atom": 2.2, "centre_eV": -2.2, "lower_mark_eV": -6.5, "upper_mark_eV": -0.6}, "C 2p": {"electrons_per_atom": 3.3, "centre_eV": -3.52, "lower_mark_eV": -5.1, "upper_mark_eV": -2.2}}, "states_at_the_fermi_level_per_eV_per_atom": 0.22, "mean_states_per_eV_per_atom_in_ranges_from_the_fermi_level": {"−1.5 to 0 eV": 0.55, "−0.3 to 0 eV": 0.28, "0 to 0.3 eV": 0.22, "0 to 1.5 eV": 0.29}, "shares_at_the_fermi_level_percent": {"Hf 5d": 73, "Ga 4p": 16, "C 2p": 4, "Ga 4s": 3, "the rest": 4}, "states_at_the_fermi_level_per_eV_per_atom_of_its_element": {"Hf 5d": 0.32, "Ga 4s": 0.026, "Ga 4p": 0.14, "C 2p": 0.033}}, "ground_state": {"method": "r²SCAN", "program": "our DFT code", "energy_above_hull_meV_per_atom": 58, "magnetic_order": "none"}, "notes_on_the_results": {"notes": ["Part of Hf 5d lies far down, among the s bands, which pull its lower mark down to −8.0 eV, so that isn't given as a value.", "Within 1.5 eV of the Fermi level the density of states, per eV and atom and averaged over about 0.1 eV, is highest (0.85) at −0.70 eV. It stays above half of that from −0.93 to −0.38 eV. Within 1.5 eV of the Fermi level it is lowest (0.21) at +0.10 eV.", "The remaining notes are on the crystal's structure and ground state.", "Another structure of this formula, one built by analogy with a form of Hf₂InC, in space group P6_3/mmc, lies 38 meV per atom below the crystal."]}, "run_times": {"this_property": ["Our DFT code, r²SCAN single point with density of states (4 atoms, 13×13×13 k-mesh, 23×23×23 k-mesh for the density of states): 23 s on 16 vCPUs (AMD EPYC)."]}}